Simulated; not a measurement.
{"material": "Ag(111) on WB(112) (α-MoB structure)", "family": "metal films on borides", "design": {"metal": "Ag(111)", "substrate": "WB(112)"}, "interface": "Ag(111) on WB(112) (α-MoB structure)", "metal_structure": "fcc", "model": "A clean film on a clean face, at 0 K. It is strained to a common cell with at least six of its atoms to a layer, and never to a smaller one or a multiple of that, even where the two lattices match, so it usually meets the face at many different sites. The work of adhesion is the work to part them, or twice the metal's surface energy if that is less. The contact angle follows from it by the Young–Dupré equation.", "method": "r²SCAN+rVV10 with PAW at 450 eV, in the DFT code. The learned potential PET-MAD searched for the face's reconstruction and the film's placing, and DFT relaxed the lowest that it found, with the ceramic's lower half held and the film's outer layers rigid. There is no dipole correction. Each material's crystal and surface energy, and an insulator's band edges, were calculated once beforehand, and aren't among this design's timed runs.", "check_against_measurements": {"summary": "The work of adhesion was compared with published wetting, mostly read at second hand (Samsonov 1973, Passerone 2006 and 2007, and others). Nearly all is of liquid drops, whose works were divided by 0.78, the median ratio of the liquids' measured tensions to the calculated surface energies. On 18 pairs, changes were 1.21 J/m² off, against 1.36 for predicting none. All 18 were calculated to wet fully, though 13 were measured at over 90°, perhaps on oxidised faces. Each value is then twice the metal's surface energy, whatever the substrate. With one disputed pair, Cu on TiB₂, the method is no better than predicting no change. The height is unchecked. Those pairs are all on TiB₂, ZrB₂ and HfB₂, so the other borides are unchecked, as are films of Sb, Bi and compounds.", "properties": {"work of adhesion": {"bar": "missed, with an error in a change of 1.21 J/m² where at most 0.45 was allowed, and 55% of signs right where 80% were needed", "least_change_taken_as_resolved": "1.3 J/m²"}}}, "work_of_adhesion_J_per_m2": 2.41, "work_to_part_J_per_m2": 2.41, "work_to_part_before_sides_relax_J_per_m2": 2.57, "work_to_part_by_PET_MAD_J_per_m2": 1.86, "given_back_as_sides_relax_J_per_m2": {"film": 0.04, "ceramic": 0.12}, "contact_angle_degrees": 18, "metal_surface_energy_J_per_m2": 1.24, "ceramic_surface_energy_mean_of_both_faces_J_per_m2": 2.81, "first_layer_above_highest_ceramic_atom_angstrom": 2.05, "first_layer_to_nearest_ceramic_atom": {"Ag–B": {"least_angstrom": 2.25, "mean_angstrom": 2.6, "film_atoms": 16, "film_atoms_near_the_least": 9, "near_means_within_angstrom": 0.35}, "Ag–W": {"least_angstrom": 2.74, "mean_angstrom": 2.91, "film_atoms": 16, "film_atoms_near_the_least": 15, "near_means_within_angstrom": 0.35}}, "in_the_top_angstrom_of_a_cell_of_the_bare_face": "4 B and 4 W", "area_angstrom2": 115.5, "film_principal_strains": [0.0566, -0.0497], "angle_as_laid_between_film_shortest_in_plane_bond_and_face_shortest_repeat_degrees": 21.5, "k_mesh": [3, 2, 1], "crystals": ["WB is indexed in I41/amd, with a = 3.124 Å, c = 16.869 Å, as DFT relaxed it. It started from the Crystallography Open Database's entry 9008954, which PET-MAD relaxed first."], "structure_relaxed_by_PET_MAD": {"cell_angstrom": [[4.417, 8.719, 0.0], [-8.835, 8.719, 0.0], [0.0, 0.0, 27.45]], "elements": ["B", "B", "B", "B", "B", "B", "W", "W", "W", "W", "W", "W", "W", "W", "W", "W", "W", "W", "B", "B", "B", "B", "B", "B", "B", "B", "B", "B", "B", "B", "W", "W", "W", "W", "W", "W", "W", "W", "W", "W", "W", "W", "B", "B", "B", "B", "B", "B", "B", "B", "B", "B", "B", "B", "W", "W", "W", "W", "W", "W", "W", "W", "W", "W", "W", "W", "B", "B", "B", "B", "B", "B", "B", "B", "B", "B", "B", "B", "W", "W", "W", "W", "W", "W", "W", "W", "W", "W", "W", "W", "B", "B", "B", "B", "B", "B", "Ag", "Ag", "Ag", "Ag", "Ag", "Ag", "Ag", "Ag", "Ag", "Ag", "Ag", "Ag", "Ag", "Ag", "Ag", "Ag", "Ag", "Ag", "Ag", "Ag", "Ag", "Ag", "Ag", "Ag", "Ag", "Ag", "Ag", "Ag", "Ag", "Ag", "Ag", "Ag", "Ag", "Ag", "Ag", "Ag", "Ag", "Ag", "Ag", "Ag", "Ag", "Ag", "Ag", "Ag", "Ag", "Ag", "Ag", "Ag", "Ag", "Ag", "Ag", "Ag", "Ag", "Ag", "Ag", "Ag", "Ag", "Ag", "Ag", "Ag", "Ag", "Ag", "Ag", "Ag"], "positions_angstrom": [[-5.533, 6.413, 5.5], [-5.533, 15.132, 5.5], [-1.116, 6.413, 5.5], [-4.404, 10.772, 5.5], [0.013, 2.053, 5.5], [0.013, 10.772, 5.5], [-2.214, 11.353, 5.838], [-6.631, 11.353, 5.838], [-2.214, 2.634, 5.838], [-3.307, 15.713, 5.838], [1.11, 6.994, 5.838], [-3.307, 6.994, 5.838], [-1.119, 8.739, 6.148], [-5.537, 8.739, 6.148], [3.298, 8.739, 6.148], [-4.402, 13.098, 6.148], [0.016, 4.379, 6.148], [-4.402, 4.379, 6.148], [-2.165, 13.721, 5.744], [2.252, 5.002, 5.744], [-2.165, 5.002, 5.744], [-3.356, 9.361, 5.743], [-7.773, 9.361, 5.743], [1.062, 9.361, 5.743], [-3.326, 14.515, 7.663], [1.091, 5.796, 7.663], [-3.326, 5.796, 7.663], [-2.195, 10.156, 7.663], [-6.613, 10.156, 7.663], [2.222, 10.156, 7.663], [-4.392, 10.815, 7.854], [0.025, 2.096, 7.854], [0.025, 10.815, 7.854], [-5.547, 6.456, 7.854], [-5.547, 15.174, 7.854], [-1.129, 6.456, 7.854], [-7.73, 8.185, 8.246], [1.104, 8.185, 8.246], [-3.313, 8.185, 8.246], [-2.209, 12.545, 8.246], [-6.626, 12.545, 8.246], [-2.209, 3.826, 8.246], [-4.417, 13.21, 8.42], [-0.0, 4.491, 8.42], [-4.417, 4.491, 8.42], [-1.104, 8.85, 8.42], [-5.522, 8.85, 8.42], [3.313, 8.85, 8.42], [-1.118, 13.961, 9.825], [-5.538, 13.959, 9.814], [-1.117, 5.239, 9.813], [-4.405, 9.598, 9.811], [0.016, 0.885, 9.817], [0.013, 9.609, 9.82], [-2.194, 10.28, 9.972], [-6.608, 10.276, 9.973], [2.226, 10.287, 9.964], [-3.33, 14.638, 9.967], [1.088, 5.919, 9.968], [-3.326, 5.916, 9.974], [-5.543, 7.636, 10.372], [3.292, 7.646, 10.348], [-1.121, 7.648, 10.357], [-4.401, 12.003, 10.369], [0.025, 3.284, 10.376], [0.02, 12.005, 10.376], [-2.211, 12.684, 10.59], [-6.628, 12.68, 10.587], [-2.202, 3.955, 10.582], [-7.732, 8.317, 10.58], [1.104, 8.337, 10.581], [-3.317, 8.314, 10.568], [-3.338, 13.41, 12.11], [1.087, 4.692, 12.157], [-3.344, 4.706, 12.161], [-2.176, 9.073, 12.161], [-6.603, 9.05, 12.13], [2.221, 9.068, 12.117], [-4.391, 9.726, 12.073], [0.011, 1.034, 12.076], [0.021, 9.766, 12.092], [-1.127, 14.108, 12.1], [-5.546, 14.128, 12.075], [-1.116, 5.391, 12.074], [-3.358, 15.799, 12.427], [1.08, 7.091, 12.41], [-3.313, 7.091, 12.421], [-2.202, 11.435, 12.43], [-6.585, 11.441, 12.444], [-2.175, 2.738, 12.445], [-4.39, 12.098, 12.702], [0.048, 3.358, 12.742], [0.025, 12.093, 12.723], [-5.555, 7.694, 12.723], [3.263, 7.743, 12.642], [-1.12, 7.749, 12.662], [3.099, 15.64, 14.782], [0.746, 11.29, 14.879], [2.707, 18.397, 14.757], [0.625, 14.069, 14.775], [-1.85, 12.473, 14.979], [0.017, 19.586, 14.765], [0.244, 16.85, 14.885], [-2.093, 15.182, 14.892], [-0.184, 22.277, 14.827], [-2.548, 17.909, 14.571], [-4.987, 16.238, 14.839], [5.875, 14.551, 14.914], [-2.771, 20.579, 15.089], [3.551, 10.227, 14.879], [1.062, 8.592, 14.856], [3.331, 12.916, 14.825], [4.669, 15.88, 17.211], [2.447, 11.52, 17.208], [-0.058, 9.887, 17.215], [2.212, 14.254, 17.181], [-0.245, 12.639, 17.256], [1.62, 19.688, 17.193], [1.93, 16.976, 17.18], [-0.529, 15.357, 17.245], [-3.024, 13.724, 17.245], [-0.899, 18.088, 17.146], [-3.311, 16.449, 17.147], [-1.359, 23.522, 17.244], [-1.056, 20.813, 17.251], [-3.646, 19.131, 17.271], [2.72, 8.792, 17.22], [4.936, 13.166, 17.276], [1.897, 7.356, 19.598], [4.106, 11.716, 19.598], [1.621, 10.081, 19.598], [3.829, 14.44, 19.598], [1.345, 12.806, 19.598], [-1.14, 11.171, 19.598], [3.553, 17.165, 19.598], [1.068, 15.53, 19.598], [-1.416, 13.895, 19.598], [0.792, 18.255, 19.598], [-1.692, 16.62, 19.598], [-4.177, 14.985, 19.598], [0.516, 20.979, 19.598], [-1.968, 19.345, 19.598], [-4.453, 17.71, 19.598], [-2.244, 22.069, 19.598], [2.817, 15.712, 21.95], [0.608, 11.352, 21.95], [2.541, 18.436, 21.95], [0.332, 14.077, 21.95], [-2.152, 12.442, 21.95], [-0.22, 19.526, 21.95], [0.056, 16.802, 21.95], [-2.429, 15.167, 21.95], [-0.496, 22.251, 21.95], [-2.705, 17.892, 21.95], [-5.19, 16.257, 21.95], [5.578, 14.622, 21.95], [-2.981, 20.616, 21.95], [3.369, 10.262, 21.95], [0.884, 8.628, 21.95], [3.093, 12.987, 21.95]]}, "structure_relaxed_by_DFT": {"cell_angstrom": [[4.417, 8.719, 0.0], [-8.835, 8.719, 0.0], [0.0, 0.0, 27.45]], "elements": ["B", "B", "B", "B", "B", "B", "W", "W", "W", "W", "W", "W", "W", "W", "W", "W", "W", "W", "B", "B", "B", "B", "B", "B", "B", "B", "B", "B", "B", "B", "W", "W", "W", "W", "W", "W", "W", "W", "W", "W", "W", "W", "B", "B", "B", "B", "B", "B", "B", "B", "B", "B", "B", "B", "W", "W", "W", "W", "W", "W", "W", "W", "W", "W", "W", "W", "B", "B", "B", "B", "B", "B", "B", "B", "B", "B", "B", "B", "W", "W", "W", "W", "W", "W", "W", "W", "W", "W", "W", "W", "B", "B", "B", "B", "B", "B", "Ag", "Ag", "Ag", "Ag", "Ag", "Ag", "Ag", "Ag", "Ag", "Ag", "Ag", "Ag", "Ag", "Ag", "Ag", "Ag", "Ag", "Ag", "Ag", "Ag", "Ag", "Ag", "Ag", "Ag", "Ag", "Ag", "Ag", "Ag", "Ag", "Ag", "Ag", "Ag", "Ag", "Ag", "Ag", "Ag", "Ag", "Ag", "Ag", "Ag", "Ag", "Ag", "Ag", "Ag", "Ag", "Ag", "Ag", "Ag", "Ag", "Ag", "Ag", "Ag", "Ag", "Ag", "Ag", "Ag", "Ag", "Ag", "Ag", "Ag", "Ag", "Ag", "Ag", "Ag"], "positions_angstrom": [[-5.533, 6.413, 5.5], [-5.533, 15.132, 5.5], [-1.116, 6.413, 5.5], [-4.404, 10.772, 5.5], [0.013, 2.053, 5.5], [0.013, 10.772, 5.5], [-2.214, 11.353, 5.838], [-6.631, 11.353, 5.838], [-2.214, 2.634, 5.838], [-3.307, 15.713, 5.838], [1.11, 6.994, 5.838], [-3.307, 6.994, 5.838], [-1.119, 8.739, 6.148], [-5.537, 8.739, 6.148], [3.298, 8.739, 6.148], [-4.402, 13.098, 6.148], [0.016, 4.379, 6.148], [-4.402, 4.379, 6.148], [-2.165, 13.721, 5.744], [2.252, 5.002, 5.744], [-2.165, 5.002, 5.744], [-3.356, 9.361, 5.743], [-7.773, 9.361, 5.743], [1.062, 9.361, 5.743], [-3.326, 14.515, 7.663], [1.091, 5.796, 7.663], [-3.326, 5.796, 7.663], [-2.195, 10.156, 7.663], [-6.613, 10.156, 7.663], [2.222, 10.156, 7.663], [-4.392, 10.815, 7.854], [0.025, 2.096, 7.854], [0.025, 10.815, 7.854], [-5.547, 6.456, 7.854], [-5.547, 15.174, 7.854], [-1.129, 6.456, 7.854], [-7.73, 8.185, 8.246], [1.104, 8.185, 8.246], [-3.313, 8.185, 8.246], [-2.209, 12.545, 8.246], [-6.626, 12.545, 8.246], [-2.209, 3.826, 8.246], [-4.417, 13.21, 8.42], [0.0, 4.491, 8.42], [-4.417, 4.491, 8.42], [-1.104, 8.85, 8.42], [-5.522, 8.85, 8.42], [3.313, 8.85, 8.42], [-1.119, 13.963, 9.816], [-5.537, 13.962, 9.804], [-1.117, 5.238, 9.807], [-4.406, 9.598, 9.801], [0.014, 0.884, 9.805], [0.014, 9.612, 9.813], [-2.192, 10.282, 9.953], [-6.605, 10.279, 9.953], [2.23, 10.289, 9.951], [-3.331, 14.644, 9.952], [1.086, 5.922, 9.949], [-3.331, 5.92, 9.958], [-5.537, 7.63, 10.377], [3.293, 7.64, 10.353], [-1.115, 7.642, 10.358], [-4.401, 12.0, 10.37], [0.025, 3.279, 10.379], [0.018, 12.0, 10.377], [-2.213, 12.675, 10.554], [-6.628, 12.671, 10.552], [-2.206, 3.944, 10.553], [-7.722, 8.307, 10.554], [1.111, 8.33, 10.55], [-3.307, 8.304, 10.539], [-3.336, 13.426, 12.197], [1.089, 4.708, 12.269], [-3.332, 4.712, 12.222], [-2.185, 9.078, 12.232], [-6.604, 9.046, 12.158], [2.217, 9.078, 12.229], [-4.401, 9.708, 12.043], [0.001, 1.014, 12.05], [0.008, 9.747, 12.072], [-1.117, 14.083, 12.078], [-5.543, 14.104, 12.052], [-1.107, 5.372, 12.053], [-3.344, 15.808, 12.419], [1.088, 7.094, 12.385], [-3.299, 7.096, 12.408], [-2.214, 11.445, 12.408], [-6.602, 11.45, 12.411], [-2.186, 2.744, 12.429], [-4.397, 12.08, 12.704], [0.042, 3.335, 12.761], [0.022, 12.072, 12.729], [-5.544, 7.681, 12.747], [3.277, 7.715, 12.662], [-1.114, 7.732, 12.668], [3.104, 15.634, 14.758], [0.754, 11.292, 14.845], [2.719, 18.405, 14.746], [0.633, 14.08, 14.764], [-1.828, 12.492, 14.935], [0.026, 19.588, 14.718], [0.244, 16.87, 14.837], [-2.074, 15.195, 14.843], [-0.168, 22.281, 14.786], [-2.564, 17.921, 14.603], [-4.957, 16.237, 14.84], [5.893, 14.563, 14.879], [-2.746, 20.59, 15.062], [3.568, 10.236, 14.834], [1.074, 8.606, 14.814], [3.326, 12.924, 14.782], [4.676, 15.891, 17.146], [2.437, 11.521, 17.142], [-0.066, 9.891, 17.161], [2.216, 14.253, 17.138], [-0.247, 12.647, 17.206], [1.615, 19.689, 17.128], [1.921, 16.971, 17.133], [-0.533, 15.36, 17.18], [-3.029, 13.721, 17.181], [-0.9, 18.095, 17.092], [-3.301, 16.443, 17.119], [-1.364, 23.519, 17.191], [-1.059, 20.821, 17.197], [-3.654, 19.132, 17.207], [2.727, 8.797, 17.165], [4.915, 13.169, 17.21], [1.887, 7.359, 19.496], [4.095, 11.718, 19.496], [1.61, 10.083, 19.496], [3.819, 14.443, 19.496], [1.334, 12.808, 19.496], [-1.15, 11.173, 19.496], [3.543, 17.167, 19.496], [1.058, 15.532, 19.496], [-1.426, 13.898, 19.496], [0.782, 18.257, 19.496], [-1.703, 16.622, 19.496], [-4.187, 14.988, 19.496], [0.506, 20.982, 19.496], [-1.979, 19.347, 19.496], [-4.464, 17.712, 19.496], [-2.255, 22.072, 19.496], [2.807, 15.714, 21.849], [0.598, 11.355, 21.849], [2.531, 18.439, 21.849], [0.322, 14.079, 21.849], [-2.163, 12.444, 21.849], [-0.23, 19.529, 21.849], [0.046, 16.804, 21.849], [-2.439, 15.169, 21.849], [-0.506, 22.253, 21.849], [-2.715, 17.894, 21.849], [-5.2, 16.259, 21.849], [5.568, 14.624, 21.849], [-2.991, 20.618, 21.849], [3.359, 10.265, 21.849], [0.874, 8.63, 21.849], [3.083, 12.99, 21.849]]}, "run_times": ["search of a film's placings with PET-MAD (160 atoms): 76 s on 16 vCPUs (Intel Xeon).", "r²SCAN+rVV10 relaxation of a slab, 5 runs (64 to 160 atoms): 67 to 428 s each on 16 vCPUs (AMD EPYC, Intel Xeon)."]}